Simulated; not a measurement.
{"formula": "TiCo3Ga2", "space_group": "P4/mmm", "property": "optical response and colour of a metal", "method": {"name": "r²SCAN", "program": "dft", "known_error": "In our tests on 21 metals, its reflectance near 633 nm missed the measured one by 4 percentage points in the median, but by 19 to 28 in copper, TiN and AuAl₂, and in an earlier test by 38 in VN."}, "notes": ["The spectrum is that of independent particles, without local fields or spin–orbit coupling. The free electrons' damping isn't calculated, but taken as 0.1 eV. The transitions between bands are smeared by 0.1 eV, and their lifetimes, which would smooth peaks and dips, are left out.", "A reflectance is a flat surface's at normal incidence, and the colour is that of its mirror reflection in daylight. They and ε are means over polarisations. The film is free-standing and has that mean ε, and the sunlight is AM1.5G. The sphere is far smaller than the wavelength, and a value for a range is a mean over photon energy.", "These are the figures of the magnetic order that is given, and can change much with that order. The plasma energy and colour can be far off if the moments are false.", "The lowest plasmon is taken as the first energy at which ε₁ rises through zero with an ε₂ under 2, or under 5 if that zero is sharp. The strongest peak of energy loss can lie far higher. Over 8 eV ε₁ often grazes zero, so the plasmon can be many eV wide, and another zero could have counted. Its energy hasn't been tested against measurement.", "The remaining notes are on the crystal's structure and ground state.", "r²SCAN puts the magnetic metals Cr, Fe and Co too low in energy beside many of their compounds, so one that has been made can seem unstable, most of all where that element is among its competing phases.", "r²SCAN can give a metal moments that are too large, or that the real one lacks, and can choose the wrong order."], "caution": "The crystal's structure or ground state is in some doubt; see the notes after the results.", "structure": {"cell": {"a": 2.963, "c": 8.352}, "sites": [["Ti", "1a", 0, 0, 0], ["Co", "1d", 0.5, 0.5, 0.5], ["Co", "2h", 0.5, 0.5, 0.1675], ["Ga", "2g", 0, 0, 0.3364]], "relaxed_in": "r²SCAN", "starting_structure": "a calculated one from the Alexandria database"}, "values": {"unscreened_plasma_energy_of_free_electrons_eV": 3.72, "least_unscreened_plasma_energy_over_polarisations_eV": 1.2, "polarisation_of_plasmon_and_onset": "across c", "lowest_plasmon_eV": 16.73, "interband_onset_eV": null, "reflectance_percent": {"450 nm": 51, "550 nm": 50, "633 nm": 49, "650 nm": 49}, "permittivity_at_633_nm": {"ε1": 12, "ε2": 21}, "interband_ε2": {"0.5 eV": 7.7, "0.75 eV": 27, "1 eV": 22, "1.25 eV": 17, "1.5 eV": 18, "2 eV": 20, "3 eV": 21, "5 eV": 11}, "colour_CIELAB": {"L*": 76, "a*": 1, "b*": -1, "C*": 1}, "sunlight_absorbed_by_an_opaque_piece_percent": 49, "daylight_through_a_10_nm_film_percent": 21, "width_of_hyperbolic_range_eV": 0.23, "absorption_of_a_small_sphere_in_water_um2_per_um3": {"400 to 700 nm": 9.6, "700 to 1350 nm": 5.1}, "mean_interband_ε2_from_800_to_2500_nm": 20}, "ground_state": {"method": "r²SCAN", "program": "dft", "energy_above_hull_meV_per_atom": 98, "magnetic_order": "antiferromagnetic"}, "notes_on_the_results": {"notes": ["The free electrons' plasma energy is 3.72 eV (4.5 across c and 1.2 along c). The plasmon is given for light polarised across c, where the crystal conducts best. That polarisation's ε₁ first rises through zero at 1.14 eV, but with an ε₂ of 15 that is too damped to count as a plasmon. The lowest zero that is sharp, or has little loss, is the plasmon at 16.73 eV.", "Up to 8 eV, the mean ε₂ of the transitions between bands has local peaks of 28 at 0.8 eV and 22 at 2.8 eV. For light polarised across c, the ε₂ of the transitions between bands is already over 1 at 0.3 eV, the lowest energy that is looked at, so no onset is given. A clear window, in which it stays under 1 just above the plasmon, is looked for only where the plasmon lies under 5 eV.", "At 633 nm, depending on the polarisation, it reflects 48% across c and 53% along c, a contrast of 5 points.", "Between 0.5 and 5 eV, a small sphere of it in water absorbs with its most prominent peak at 1.18 eV, where its cross-section for each volume is 6.1 μm² per μm³ and ε is 1.9 + 14i for the polarisation that absorbs most. By 5 eV that cross-section has risen further, to 47. The sphere's plasmon needs ε₁ near −3.5 and a small ε₂.", "From 0.33 eV to 0.56 eV the crystal is hyperbolic: ε₁ is negative for one polarisation and positive for another, and in both larger in size than ε₂. The loss matters least at 0.40 eV, where ε is −91 + 35i across c and 26 + 7.9i along c. Its lower end is set by the positive ε₁, and just beyond it ε is 14 + 16i along c. Its upper end is set by the negative ε₁, and just beyond it ε is −21 + 22i across c.", "The remaining notes are on the crystal's structure and ground state.", "Another structure of this formula, one from Alexandria in space group P-3m1, lies 73 meV per atom below the crystal."]}, "run_times": {"this_property": ["r²SCAN single point with independent-particle optics (12 atoms, 576 k-points, 288-point k-mesh for the optics, 179 bands, k·p interpolation between the k-points, spin-polarised): 2.5 min on 16 vCPUs (Intel Xeon)."]}}